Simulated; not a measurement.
{"formula": "Li2(OH)I", "space_group": "Pnma", "property": "point defect", "of": {"defect": "interstitial H"}, "method": {"name": "DD-RSH-CAM supercell at one k-point, with the atoms held where r²SCAN left them after a search in PBEsol, and corrected for its size", "program": "VASP 6.6.1, with our DFT code for the band gap and the permittivities, and pydefect 0.10.1 for the correction", "known_error": "Hydrogen's levels were 0.13 eV from measured ones on average in eight semiconductors, though in wide gaps it came out deep where a shallow state is also seen."}, "notes": ["Charges from +1 to −1 were calculated, in a supercell of 80 atoms whose images lie 12.3 Å apart. There, at one mean-value k-point, away from Γ, VASP relaxed ten defect structures with PBEsol, and then, with r²SCAN, the best at each charge that the defect held. A relaxation stops, often at its first step in the second functional, once it is predicted to gain under 4 meV more in the first or 8 meV in the second, and that gain is counted. One that runs out of steps may have up to 50 meV left. The size correction (after Kumagai and Oba) uses a static permittivity of 4.3 to 5.0 by axis.", "In our tests on nine oxides of Zn, Cd or main-group metals, DD-RSH-CAM's gap was always wider than the measured one, by 0.7 eV on average. So this gap may be too wide, and levels may lie nearer one edge or both than is given.", "The remaining notes are on the crystal's structure and ground state.", "The gap in r²SCAN is typically 20 to 30% too narrow, by our tests.", "With spin–orbit coupling a gap in r²SCAN is usually too narrow, so it needn't be nearer the real one than the gap without."], "caution": "Some of these results are doubtful; see the notes after them.", "structure": {"cell": {"a": 10.335, "b": 5.556, "c": 6.664}, "sites": [["Li", "8d", 0.1095, 0.0004, 0.061], ["O", "4c", 0.4804, 0.25, 0.4177], ["H", "4c", 0.4499, 0.25, 0.2804], ["I", "4c", 0.3258, 0.25, 0.9154]], "relaxed_in": "r²SCAN", "starting_structure": "a calculated one from the Materials Project"}, "values": {"host_band_gap_eV": 7.33, "stable_charges": [1, -1], "transition_levels": [{"charges": "+1/-1", "above_valence_band_eV": 4.61, "below_conduction_band_eV": 2.72}]}, "ground_state": {"method": "r²SCAN", "program": "our DFT code", "energy_above_hull_meV_per_atom": 0, "magnetic_order": "none"}, "notes_on_the_results": {"notes": ["VASP then ran DD-RSH-CAM on three of the defect's structures and on the perfect cell, with the atoms held. Those are the states that were stable in r²SCAN or might become so, and the hybrid hasn't tested any other charge. The valence-band top is the perfect cell's highest level, moved by r²SCAN's step from its k-point to the true top, and the gap of 7.3 eV is DD-RSH-CAM's by our DFT code. These values leave out spin–orbit coupling, which narrows the ground state's gap by 0.24 eV. DD-RSH-CAM's share of exact exchange falls from 100% at short range to 37% at long range, which is the inverse of the crystal's electronic permittivity, and is half way between at 0.4 Å.", "As the Fermi level rises through the gap, the defect's charge goes from +1 to −1. (+1/−1) lies 4.61 eV above the valence-band top and 2.72 eV below the conduction-band bottom. It takes more than one electron at once (negative U), and there the charge 0 lies 0.68 eV higher.", "Counting from the valence-band top, the study from r²SCAN's energies, in HSE06's gap of 5.4 eV, has (+1/−1) at 3.30 eV. That puts (+1/−1) 2.15 eV below HSE06's conduction-band bottom.", "At a charge of +1, it has 1 O at 0.98 Å, and one Li atom has moved 2.3 Å away from it. At a charge of −1, it has 4 Li at 2.06 to 2.11 Å, and 4 Li atoms have moved 0.6 to 0.7 Å towards it.", "At a charge of +1, DD-RSH-CAM leaves a force of 0.7 eV/Å, net of any in the perfect cell, on an atom, so that state might gain up to some tenths of an eV by relaxing.", "Only its likeliest places were calculated, so a lower one may have been missed. At a charge of +1 it has pushed one Li so far that it may have taken that atom's site, and left that atom as the interstitial. The two may then cost less apart. Only the nearest neighbours are listed, so longer bonds may be left out.", "The remaining notes are on the crystal's structure and ground state.", "The competing phase LiI in space group P6_3mc has its ions in tetrahedra, and isn't the usual form, which is rock salt."]}, "run_times": {"this_property": ["Our DFT code, r²SCAN DFPT permittivity and Born charges with their ground state (20 atoms, 24 k-points, further k-points of its own for the field's response): 18 s on 16 vCPUs (AMD EPYC).", "Our DFT code, RPA@r²SCAN dielectric matrix at one q-point with its ground state (20 atoms, 2 k-points, 1,596 empty bands, 150 eV screening cutoff): 42 s on 16 vCPUs (AMD EPYC).", "Our DFT code, DD-RSH-CAM single point (20 atoms, 18 k-points): 42 s on 16 vCPUs (AMD EPYC).", "Our DFT code, DD-RSH-CAM's screened stand-in single point with band energies (20 atoms, 18 k-points, bands at 2 k-points): 80 s on 16 vCPUs (AMD EPYC).", "Our DFT code, r²SCAN single point (20 atoms, 24 k-points): 11 s on 4 vCPUs (AMD EPYC).", "Our DFT code, HSE06 single point with band energies (20 atoms, 18 k-points, bands at 2 k-points): 52 s on 16 vCPUs (AMD EPYC).", "Our DFT code, r²SCAN single point with band energies (20 atoms, 64 k-points, bands at 4 k-points): 17 s on 4 vCPUs (AMD EPYC).", "Our DFT code, r²SCAN DFPT Γ-point phonons, permittivity and Born charges with their ground state (20 atoms, 24 k-points, further k-points of its own for the field's response): 28 s on 16 vCPUs (AMD EPYC).", "pydefect, finite-size charge corrections, 12 runs: 2 to 3 s each on 4 vCPUs, summing to 27 s.", "Its runs, timed or not, include those on the perfect crystal, and the semilocal search for the defect's structures."]}}